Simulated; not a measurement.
{"formula": "NbVB4", "space_group": "Immm", "property": "magnetic ground state among collinear orders", "method": {"name": "r²SCAN", "program": "dft", "known_error": "On metals of V to Ni other than oxides and halides in our tests, it told rightly whether a magnet has a net moment or is an antiferromagnet in 82 of 96, made strong magnets' net moments 14% too large on average, and gave moments to 13 of 22 that have no magnetic order. Its competing phases and elements may have used any of our builds. Put on one zero, their energies agreed within 0.13 meV per atom in nine of ten, but about one magnetic run in fifty ended in another state."}, "notes": ["The moments are spins alone, and a site's is that within a sphere whose radius is about 0.4 of its atom's shortest bond.", "Plain r²SCAN's moments in the antiferromagnetic metals that we tested were about right where the measured ones are large, but 1 to 2 μB too high where those are about 2 μB or less. Plain r²SCAN also gives moments, small or large, to many metals that have no magnetic order."], "caution": "Some of these results are doubtful; see the notes after them.", "values": {"magnetic_order": "antiferromagnetic", "kind_of_order_is_decided_in_this_method": true, "net_moment_μB_per_formula_unit": 0.0, "site_moments_μB": {"Nb": [0.04, -0.04], "V": [0.73, -0.73]}, "list_of_orders": [{"order": "the ground state's order (spins opposed in all of the V–V pairs at 3.05 Å and half at 4.42 Å)", "energy_meV_per_magnetic_atom": -13.2}, {"order": "parallel spins (0.4 μB on V)", "energy_meV_per_magnetic_atom": 0}, {"order": "spins opposed in none of the V–V pairs at 3.05 Å and all at 4.42 Å (0.4 μB on V)", "energy_meV_per_magnetic_atom": 1.8}, {"order": "no moments", "energy_meV_per_magnetic_atom": 5.6}]}, "structure": {"cell": {"a": 3.047, "b": 5.277, "c": 6.432}, "sites": [["Nb", "2a", 0, 0, 0], ["V", "2c", 0.5, 0.5, 0], ["B", "8l", 0, 0.3335, 0.2471]], "relaxed_in": "r²SCAN", "starting_structure": "a calculated one from the Alexandria database"}, "ground_state": {"method": "r²SCAN", "program": "dft", "energy_above_hull_meV_per_atom": 36}, "notes_on_the_results": {"notes": ["By their coarse meshes of k-points, the list's energies can be several meV off.", "Another structure of this formula, one from the Materials Project in space group P6/mmm, lies 21 meV per atom below the crystal.", "Spins are opposed in all of the V–V pairs at 3.05 Å. The spins form alternating (110) layers, 2.6 Å apart.", "This is the lowest state found from eight collinear starts. The list's distances and energies, per V, are from rougher runs with fewer k-points, on the structure relaxed from parallel spins. With the two compared states relaxed and with the full k-points, this state lies 13.8 meV per V below parallel spins."]}}